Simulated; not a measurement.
{"formula": "Ni15Cu4Zn", "space_group": "P4/mmm", "property": "electric field gradients and quadrupole couplings", "method": {"name": "r²SCAN", "program": "our DFT code", "known_error": "In our tests on 74 crystals, none a known magnet or with a U, 83 quadrupole couplings lay typically 10% from the measured ones, but small ones can be far off, and in four salts with nearly degenerate d orbitals Fe's Mössbauer splittings were mostly 1.6 to 3 times too large."}, "notes": ["The gradients are for atoms at rest. Vzz is the tensor's principal value of largest size. A coupling is the size of eQVzz/h, for the isotope's tabulated quadrupole moment Q (Stone, IAEA, INDC(NDS)-0833, 2021). A site's number counts its element's sites in the structure's order.", "The gradients are those of the magnetic state, whose order, uneven filling of the orbitals or slight distortion can give a site a gradient or an asymmetry that the structure's symmetry forbids. Where it makes a site's atoms differ, the largest is given. An NQR line leaves out the hyperfine field of that order, which would split it.", "The remaining notes are on the crystal's structure and ground state.", "r²SCAN can give a metal moments that are too large, or that the real one lacks, and can choose the wrong order."], "caution": "Some of these results are doubtful; see the notes after them.", "values": {"sites": {"Ni1": {"Vzz_1e21_V_per_m2": 0.19, "asymmetry": 0.0, "isotope": "61Ni", "quadrupole_coupling_size_MHz": 0.731, "highest_NQR_line_MHz": 0.365}, "Ni2": {"Vzz_1e21_V_per_m2": 1.55, "asymmetry": 0.01, "isotope": "61Ni", "quadrupole_coupling_size_MHz": 6.05, "highest_NQR_line_MHz": 3.03}, "Ni3": {"Vzz_1e21_V_per_m2": 1.48, "asymmetry": 0.0, "isotope": "61Ni", "quadrupole_coupling_size_MHz": 5.8, "highest_NQR_line_MHz": 2.9}, "Ni4": {"Vzz_1e21_V_per_m2": 1.5, "asymmetry": 0.0, "isotope": "61Ni", "quadrupole_coupling_size_MHz": 5.86, "highest_NQR_line_MHz": 2.93}, "Ni5": {"Vzz_1e21_V_per_m2": 0.81, "asymmetry": 0.38, "isotope": "61Ni", "quadrupole_coupling_size_MHz": 3.16, "highest_NQR_line_MHz": 1.62}, "Ni6": {"Vzz_1e21_V_per_m2": 1.57, "asymmetry": 0.02, "isotope": "61Ni", "quadrupole_coupling_size_MHz": 6.14, "highest_NQR_line_MHz": 3.07}, "Cu1": {"Vzz_1e21_V_per_m2": -0.09, "asymmetry": 0.0, "Vzz_axis": "along c", "isotope": "63Cu", "quadrupole_coupling_size_MHz": 0.472, "highest_NQR_line_MHz": 0.236}, "Cu2": {"Vzz_1e21_V_per_m2": 0.0}, "Zn": {"Vzz_1e21_V_per_m2": -0.12, "asymmetry": 0.0, "isotope": "67Zn", "quadrupole_coupling_size_MHz": 0.365, "highest_NQR_line_MHz": 0.11}}}, "structure": {"cell": {"a": 3.504, "c": 17.529}, "sites": [["Ni", "1a", 0, 0, 0], ["Ni", "2e", 0, 0.5, 0.5], ["Ni", "2g", 0, 0, 0.2013], ["Ni", "2g", 0, 0, 0.4005], ["Ni", "4i", 0, 0.5, 0.1018], ["Ni", "4i", 0, 0.5, 0.3009], ["Cu", "2h", 0.5, 0.5, 0.2012], ["Cu", "2h", 0.5, 0.5, 0.4004], ["Zn", "1c", 0.5, 0.5, 0]], "relaxed_in": "r²SCAN", "starting_structure": "a calculated one from the Alexandria database"}, "ground_state": {"method": "r²SCAN", "program": "our DFT code", "energy_above_hull_meV_per_atom": 48, "magnetic_order": "ferromagnetic"}, "notes_on_the_results": {"notes": ["By Löwdin's projections, Cu1's d orbitals hold 9.73 electrons, and dxy + dx²−y² − (dxz + dyz)/2 − dz² is 0.00, with z along the axis of Vzz. These counts move charge from anions to cations, so they compare only between sites with like neighbours, and to about 0.03 electron. A positive imbalance makes Vzz more positive, but uneven p orbitals, which aren't counted, often outweigh it.", "At Cu2, Vzz is under 0.005 in size, and is counted as zero.", "The gradient at Ni1, Ni2, Ni3, Ni4, Ni5 and Ni6 is less sure than the known error says. In our repeats of gradients over 0.3 × 10²¹ V/m² that passed our other checks, our DFT code's and VASP's sizes differed by over a quarter at 17 of 48 sites of Ni and 12 of 44 of Ir, against 4% of all others.", "At Ni1, Ni2, Ni3, Ni4, Ni5, Ni6 and Zn, a coarser mesh of k-points may change the gradient by up to a quarter, or by 0.04 × 10²¹ V/m² where it is small."]}, "run_times": {"this_property": ["Our DFT code, r²SCAN single point with electric field gradients, 2 runs (20 atoms, spin-polarised): 1.8 min (392 k-points) and 3.6 min (900 k-points) on 16 vCPUs (Intel Xeon).", "Our DFT code, r²SCAN single point (20 atoms, 968 k-points, spin-polarised): 6.6 min on 16 vCPUs (Intel Xeon).", "Together these used 3.2 vCPU-hours."]}}